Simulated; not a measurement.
{"material": "amorphous Zr₀.₉Sr₀.₁O₁.₉ on monolayer MoTe₂", "family": "amorphous insulators on monolayer channels", "design": {"channel": "MoTe2", "host": "Zr", "guest": "Sr", "share": 0.1, "nitrogen": 0}, "what": "one periodic stack of amorphous Zr₀.₉Sr₀.₁O₁.₉ and monolayer MoTe₂, with two interfaces", "formula": "Mo12Sr5Zr42H8O93Te24", "method": "A stack is periodic, with one perfect trigonal prismatic sheet of 12 formula units between the two faces of a film of the insulator. The film was melted and quenched alone by the learned potential PET-MAD, with every mass set to 25 u, and four hydrogens on each face, which extra anions balance (two H₂O in an oxide). Restraints kept it within 21 Å, the anions apart, and each hydrogen on an anion near its face. That potential, with D3's dispersion, laid the sheet on the film and set the stack's height. Then r²SCAN+rVV10 relaxed its atoms for up to about eight steps at Γ, and r²SCAN at one other k-point lined up the sheet and the film's middle by the potentials at their atoms. The insulator's edges are medians over 6 cells of the glass alone, which PET-MAD quenched and r²SCAN relaxed. They are from PBE0 with 1/ε∞ of exact exchange, in one snapshot of PET-MAD's zero-point and 300 K vibrations. The sheet is cut from the 2H crystal, as r²SCAN+rVV10 relaxes that. Its edges are the free sheet's in HSE06, each moved as spin–orbit coupling moves r²SCAN's. The code is our DFT code, but for the crystal, the spin–orbit shifts and the glass's ε∞, which are VASP's.", "check_against_measurements": {"summary": "This method failed its check, against 20 barriers for holes by photoemission on MoS₂ and WS₂ of one or more layers. A change of insulator was 1.31 eV off (root mean square), where 0.5 was allowed and predicting no change gives 1.28. The values were 1.0 eV off, and the worst, one each of TiO₂ and ZnO, 2.5 eV. Three changes of channel on silica were 0.95 eV off, against 0.57. Six conduction edges by internal photoemission were from 0.4 eV too low to 1.4 eV too high. These figures are from before hydrogen was tethered to the anions in the melt. The channel's gap, which the barrier for electrons subtracts, is unchecked, as are the density, the permittivity and the bonds.", "properties": {}}, "caveats": ["The barriers rest on the dipoles of the film's faces, which the potential and the assumed amount of hydrogen set, and the standard errors leave that out. The potential feels no long-range field, and nothing keeps a film unpolarised. So a stack's barriers are for the film's middle, between faces whose own can differ by 2 eV. An insulator that is grown on a sheet may meet it quite differently, and its screening of the sheet's gap isn't included.", "A stack has a gap if r²SCAN gives it over 0.3 eV at its one k-point. The others are averaged in, and the mean is unsound if they are the majority.", "By our own rule, a cell is partly crystallised if its cations' strongest Bragg peak is over half a perfect crystal's. Glassy ones have 0.15 to 0.4 of it, and some lie between.", "The hybrid's gaps of these glasses can miss those of real films by about 2 eV either way. Silica's is 9.9 eV against a measured 8.9 (Afanas'ev and Stesmans, 2000).", "The quick quench leaves defects in some films, such as molecules of water, or silicon with under four anions."], "this_stack": {"electron_barrier_ev": 1.4, "hole_barrier_ev": 2.801, "r2scan_gap_at_one_k_point_ev": 1.53}, "mean_of_all_stacks": {"electron_barrier_ev": 1.732, "hole_barrier_ev": 2.469, "percent_with_a_gap": 100.0}, "partly_crystallised": false, "strongest_bragg_peak_of_the_cations": 0.221, "closest_pair_across_without_hydrogen": {"atoms": "Te–O", "angstrom": 3.14}, "hydrogens_on_no_anion": 0, "oxygens_with_two_or_more_hydrogens": 1, "quench_ps": 14.1, "structure_from_learned_potential": {"lattice_angstrom": [[12.271, 0.0, 0.0], [-6.135, 10.627, 0.0], [0.0, 0.0, 26.586]], "sites_fractional": [["Mo", 0.1521, 0.6601, 0.067], ["Te", 0.8185, 0.3266, 1.0], ["Te", 0.8183, 0.3263, 0.1354], ["Mo", 0.3163, 0.9905, 0.0674], ["Te", 0.9844, 0.6594, 0.9997], ["Te", 0.986, 0.6602, 0.1347], ["Mo", 0.1516, 0.1596, 0.068], ["Te", 0.8183, 0.8263, 0.0], ["Te", 0.8183, 0.8263, 0.1351], ["Mo", 0.319, 0.4941, 0.0678], ["Te", 0.9853, 0.1598, 0.0002], ["Te", 0.9843, 0.1599, 0.1352], ["Mo", 0.4852, 0.8268, 0.067], ["Te", 0.1521, 0.4925, 0.9998], ["Te", 0.1515, 0.4936, 0.1347], ["Mo", 0.4856, 0.3259, 0.0681], ["Te", 0.1515, 0.9938, 0.9995], ["Te", 0.1516, 0.9926, 0.1351], ["Mo", 0.6515, 0.6599, 0.0676], ["Te", 0.3182, 0.3266, 0.0011], ["Te", 0.3191, 0.3267, 0.1354], ["Mo", 0.8181, 0.993, 0.0676], ["Te", 0.4848, 0.6599, 0.9995], ["Te", 0.4856, 0.6608, 0.1349], ["Mo", 0.6534, 0.1586, 0.0678], ["Te", 0.3184, 0.8266, 0.999], ["Te", 0.3183, 0.8255, 0.1347], ["Mo", 0.8185, 0.493, 0.0679], ["Te", 0.4855, 0.1566, 0.0017], ["Te", 0.4845, 0.1562, 0.1343], ["Mo", 0.9855, 0.827, 0.0674], ["Te", 0.652, 0.4931, 0.0006], ["Te", 0.6521, 0.4931, 0.1354], ["Mo", 0.9846, 0.3266, 0.0676], ["Te", 0.6524, 0.9927, 0.9994], ["Te", 0.6514, 0.9918, 0.1353], ["Zr", 0.5931, 0.2469, 0.2986], ["O", 0.581, 0.9142, 0.6644], ["O", 0.6768, 0.1942, 0.3675], ["Zr", 0.743, 0.5472, 0.8098], ["Zr", 0.6217, 0.9403, 0.4874], ["O", 0.309, 0.3323, 0.7629], ["O", 0.7574, 0.1483, 0.7362], ["O", 0.581, 0.3105, 0.5952], ["O", 0.0943, 0.5376, 0.6614], ["Zr", 0.9782, 0.6184, 0.677], ["O", 0.7192, 0.8305, 0.284], ["O", 0.2186, 0.052, 0.7666], ["O", 0.3495, 0.0513, 0.6006], ["Zr", 0.7269, 0.6338, 0.4323], ["O", 0.7268, 0.7808, 0.6103], ["Zr", 0.8142, 0.8533, 0.5349], ["Zr", 0.1075, 0.4657, 0.4991], ["O", 0.1043, 0.3256, 0.7297], ["O", 0.2305, 0.4024, 0.4826], ["Zr", 0.2284, 0.2339, 0.4852], ["Zr", 0.4626, 0.1842, 0.6491], ["Zr", 0.5946, 0.4007, 0.5189], ["O", 0.4684, 0.2964, 0.9104], ["O", 0.8768, 0.6512, 0.3954], ["Zr", 0.2173, 0.6353, 0.5968], ["O", 0.1071, 0.9477, 0.6217], ["O", 0.1669, 0.5776, 0.4342], ["O", 0.4112, 0.2161, 0.8209], ["O", 0.8679, 0.9402, 0.3761], ["O", 0.0834, 0.4416, 0.8236], ["O", 0.8245, 0.9713, 0.6881], ["Zr", 0.388, 0.4755, 0.6012], ["Zr", 0.7062, 0.61, 0.6207], ["O", 0.908, 0.7588, 0.5595], ["O", 0.8277, 0.5355, 0.6073], ["O", 0.1608, 0.7792, 0.4022], ["Zr", 0.1856, 0.0845, 0.8407], ["O", 0.6417, 0.3206, 0.455], ["Zr", 0.6787, 0.8495, 0.3536], ["O", 0.8324, 0.4196, 0.6825], ["O", 0.0685, 0.1144, 0.4422], ["Zr", 0.9035, 0.0871, 0.419], ["O", 0.1125, 0.7987, 0.7021], ["O", 0.767, 0.3727, 0.5367], ["O", 0.6902, 0.9856, 0.4116], ["O", 0.6148, 0.6904, 0.3927], ["O", 0.4752, 0.0523, 0.3083], ["Zr", 0.9155, 0.5823, 0.533], ["O", 0.7675, 0.2962, 0.2794], ["O", 0.0793, 0.1788, 0.6517], ["Zr", 0.7737, 0.3392, 0.611], ["O", 0.3229, 0.7883, 0.6416], ["O", 0.7575, 0.5629, 0.4983], ["O", 0.1445, 0.6776, 0.8882], ["O", 0.0151, 0.9354, 0.8287], ["Zr", 0.2976, 0.8564, 0.8551], ["O", 0.9003, 0.2562, 0.6237], ["Zr", 0.1005, 0.3686, 0.6583], ["O", 0.2514, 0.6523, 0.5209], ["O", 0.4141, 0.6278, 0.746], ["O", 0.0745, 0.1583, 0.7929], ["Zr", 0.4466, 0.3905, 0.8382], ["Zr", 0.264, 0.771, 0.4619], ["O", 0.562, 0.4862, 0.7748], ["O", 0.5378, 0.2439, 0.7234], ["Zr", 0.1074, 0.8679, 0.5464], ["O", 0.416, 0.6538, 0.5985], ["O", 0.408, 0.7935, 0.8835], ["O", 0.5339, 0.8784, 0.3381], ["O", 0.5932, 0.8163, 0.8034], ["O", 0.0175, 0.9659, 0.7183], ["Zr", 0.7456, 0.0709, 0.6659], ["O", 0.5458, 0.5279, 0.6604], ["O", 0.9098, 0.5811, 0.8519], ["O", 0.3235, 0.3032, 0.5715], ["O", 0.9305, 0.169, 0.335], ["O", 0.2687, 0.0004, 0.8777], ["Sr", 0.8163, 0.9341, 0.7833], ["O", 0.1969, 0.4528, 0.5897], ["Zr", 0.559, 0.8343, 0.5963], ["O", 0.0422, 0.7268, 0.4896], ["O", 0.9363, 0.4827, 0.4659], ["O", 0.3637, 0.5017, 0.839], ["O", 0.3862, 0.0133, 0.6961], ["O", 0.9637, 0.4703, 0.352], ["Zr", 0.1524, 0.1671, 0.7223], ["Zr", 0.4369, 0.4938, 0.7252], ["Zr", 0.4017, 0.0996, 0.7672], ["O", 0.625, 0.5008, 0.8667], ["Zr", 0.7872, 0.2904, 0.4683], ["Zr", 0.7208, 0.2877, 0.7323], ["O", 0.8335, 0.8019, 0.4655], ["O", 0.169, 0.0495, 0.5257], ["Zr", 0.1738, 0.3477, 0.8088], ["Zr", 0.2434, 0.8956, 0.6497], ["O", 0.5265, 0.2842, 0.2373], ["O", 0.5535, 0.4763, 0.4491], ["Zr", 0.1773, 0.1378, 0.5974], ["O", 0.4232, 0.9694, 0.7997], ["O", 0.137, 0.7975, 0.8109], ["O", 0.832, 0.7259, 0.7818], ["O", 0.0297, 0.516, 0.5593], ["O", 0.8321, 0.0207, 0.4951], ["Zr", 0.474, 0.2716, 0.4153], ["O", 0.6648, 0.1193, 0.4947], ["O", 0.4335, 0.0901, 0.4134], ["Zr", 0.915, 0.1504, 0.5585], ["O", 0.6517, 0.1866, 0.6518], ["Zr", 0.5355, 0.0115, 0.3816], ["O", 0.2978, 0.4242, 0.6677], ["Sr", 0.4511, 0.0784, 0.518], ["O", 0.9425, 0.9923, 0.5828], ["Sr", 0.0314, 0.8913, 0.4154], ["Sr", 0.3894, 0.5144, 0.4186], ["O", 0.6297, 0.7987, 0.5246], ["Zr", 0.8575, 0.2888, 0.3406], ["O", 0.5706, 0.5274, 0.564], ["O", 0.3162, 0.2868, 0.4156], ["Zr", 0.0771, 0.6002, 0.8135], ["Zr", 0.0208, 0.8297, 0.7695], ["O", 0.8873, 0.2489, 0.4162], ["O", 0.4195, 0.2545, 0.4951], ["O", 0.2989, 0.1864, 0.6692], ["O", 0.4526, 0.8752, 0.4434], ["Zr", 0.9179, 0.8978, 0.6521], ["O", 0.5537, 0.3394, 0.3476], ["O", 0.9369, 0.2891, 0.5124], ["O", 0.1121, 0.7395, 0.5997], ["O", 0.0954, 0.2087, 0.547], ["O", 0.864, 0.7124, 0.6705], ["O", 0.7388, 0.0188, 0.5889], ["O", 0.4994, 0.9089, 0.5467], ["O", 0.2636, 0.8899, 0.5113], ["Sr", 0.4249, 0.8302, 0.7279], ["O", 0.9706, 0.6037, 0.7522], ["Zr", 0.4312, 0.6933, 0.8282], ["O", 0.239, 0.2656, 0.8633], ["O", 0.2752, 0.7009, 0.8004], ["O", 0.7407, 0.3878, 0.7913], ["Zr", 0.0118, 0.5992, 0.4048], ["H", 0.4697, 0.9878, 0.286], ["H", 0.464, 0.3061, 0.2288], ["H", 0.931, 0.1149, 0.3091], ["H", 0.7716, 0.8232, 0.2593], ["H", 0.4381, 0.2117, 0.8975], ["H", 0.5596, 0.3416, 0.9079], ["H", 0.935, 0.6206, 0.8844], ["H", 0.179, 0.6349, 0.9072]]}, "structure_after_r2scan": {"lattice_angstrom": [[12.271, 0.0, 0.0], [-6.135, 10.627, 0.0], [0.0, 0.0, 26.586]], "sites_fractional": [["Mo", 0.1378, 0.6391, 0.0727], ["Te", 0.8038, 0.3058, 0.0051], ["Te", 0.804, 0.3052, 0.1411], ["Mo", 0.301, 0.9696, 0.0728], ["Te", 0.9698, 0.6389, 0.0055], ["Te", 0.9712, 0.6393, 0.1405], ["Mo", 0.1373, 0.1387, 0.0736], ["Te", 0.8037, 0.8058, 0.0049], ["Te", 0.8033, 0.8057, 0.1406], ["Mo", 0.3034, 0.4722, 0.0732], ["Te", 0.9709, 0.139, 0.0057], ["Te", 0.9696, 0.1391, 0.1405], ["Mo", 0.4706, 0.8066, 0.0725], ["Te", 0.1378, 0.4724, 0.0049], ["Te", 0.1369, 0.4725, 0.1406], ["Mo", 0.4707, 0.3054, 0.0737], ["Te", 0.1359, 0.9726, 0.0051], ["Te", 0.1365, 0.9716, 0.141], ["Mo", 0.6375, 0.6401, 0.0728], ["Te", 0.3037, 0.3052, 0.0061], ["Te", 0.3043, 0.306, 0.1411], ["Mo", 0.8027, 0.9715, 0.0729], ["Te", 0.47, 0.6388, 0.005], ["Te", 0.4705, 0.6398, 0.1403], ["Mo", 0.6391, 0.1378, 0.0731], ["Te", 0.3036, 0.806, 0.0049], ["Te", 0.3037, 0.8051, 0.1406], ["Mo", 0.8042, 0.4717, 0.0734], ["Te", 0.4705, 0.137, 0.0067], ["Te", 0.4697, 0.1353, 0.1399], ["Mo", 0.9699, 0.8062, 0.0731], ["Te", 0.638, 0.4726, 0.0065], ["Te", 0.6381, 0.4739, 0.1406], ["Mo", 0.9705, 0.3065, 0.0728], ["Te", 0.6375, 0.972, 0.0046], ["Te", 0.6368, 0.9714, 0.1409], ["Zr", 0.5997, 0.2558, 0.298], ["O", 0.583, 0.917, 0.6603], ["O", 0.687, 0.2032, 0.3666], ["Zr", 0.7441, 0.5496, 0.8093], ["Zr", 0.6281, 0.9446, 0.4845], ["O", 0.3102, 0.335, 0.7614], ["O", 0.7559, 0.1487, 0.7338], ["O", 0.5833, 0.3133, 0.5932], ["O", 0.0906, 0.5398, 0.6589], ["Zr", 0.9768, 0.6184, 0.6778], ["O", 0.7175, 0.8091, 0.2851], ["O", 0.2173, 0.0538, 0.7658], ["O", 0.3509, 0.0497, 0.5991], ["Zr", 0.733, 0.6396, 0.4313], ["O", 0.7309, 0.7847, 0.607], ["Zr", 0.8245, 0.8613, 0.5323], ["Zr", 0.1144, 0.473, 0.4983], ["O", 0.1076, 0.333, 0.7286], ["O", 0.239, 0.4109, 0.4825], ["Zr", 0.2336, 0.2398, 0.4849], ["Zr", 0.4629, 0.1856, 0.647], ["Zr", 0.5986, 0.4062, 0.5176], ["O", 0.4674, 0.2999, 0.9111], ["O", 0.8819, 0.6556, 0.3944], ["Zr", 0.2224, 0.6418, 0.5962], ["O", 0.1098, 0.9529, 0.6206], ["O", 0.1716, 0.5824, 0.4334], ["O", 0.4096, 0.2198, 0.8197], ["O", 0.8757, 0.9487, 0.3731], ["O", 0.089, 0.4487, 0.8233], ["O", 0.8229, 0.9724, 0.6857], ["Zr", 0.3895, 0.4797, 0.5997], ["Zr", 0.7075, 0.6129, 0.6196], ["O", 0.9198, 0.7691, 0.5567], ["O", 0.8311, 0.5412, 0.6052], ["O", 0.1673, 0.7838, 0.3992], ["Zr", 0.1891, 0.0912, 0.8406], ["O", 0.6435, 0.322, 0.4553], ["Zr", 0.6862, 0.8532, 0.3516], ["O", 0.8271, 0.4223, 0.6812], ["O", 0.0754, 0.1218, 0.4402], ["Zr", 0.9112, 0.0959, 0.4163], ["O", 0.1073, 0.8003, 0.7009], ["O", 0.7727, 0.3786, 0.535], ["O", 0.6995, 0.9933, 0.4096], ["O", 0.6206, 0.6987, 0.3939], ["O", 0.4826, 0.061, 0.3071], ["Zr", 0.9221, 0.5898, 0.5315], ["O", 0.7736, 0.3044, 0.2785], ["O", 0.0811, 0.1851, 0.6512], ["Zr", 0.7751, 0.3433, 0.6092], ["O", 0.3178, 0.7854, 0.6457], ["O", 0.762, 0.5707, 0.498], ["O", 0.1476, 0.6844, 0.8874], ["O", 0.017, 0.943, 0.8281], ["Zr", 0.3004, 0.8625, 0.8541], ["O", 0.9006, 0.26, 0.6219], ["Zr", 0.1027, 0.373, 0.6572], ["O", 0.2566, 0.6622, 0.52], ["O", 0.4154, 0.6298, 0.745], ["O", 0.0776, 0.1644, 0.7916], ["Zr", 0.4491, 0.3944, 0.8388], ["Zr", 0.2701, 0.7782, 0.4598], ["O", 0.5641, 0.4889, 0.7743], ["O", 0.5374, 0.2478, 0.7211], ["Zr", 0.1192, 0.8767, 0.544], ["O", 0.419, 0.6596, 0.5968], ["O", 0.4111, 0.7998, 0.8817], ["O", 0.5472, 0.8895, 0.335], ["O", 0.5911, 0.8241, 0.7998], ["O", 0.0176, 0.972, 0.7171], ["Zr", 0.7472, 0.0749, 0.6629], ["O", 0.5479, 0.5328, 0.6592], ["O", 0.9117, 0.5836, 0.8508], ["O", 0.3246, 0.3062, 0.5708], ["O", 0.9409, 0.1763, 0.3335], ["O", 0.2699, 0.0054, 0.8771], ["Sr", 0.8165, 0.9417, 0.782], ["O", 0.2002, 0.4589, 0.5886], ["Zr", 0.5685, 0.8364, 0.593], ["O", 0.053, 0.7329, 0.4878], ["O", 0.9392, 0.4896, 0.4641], ["O", 0.3667, 0.506, 0.837], ["O", 0.3881, 0.0165, 0.6952], ["O", 0.9725, 0.4776, 0.3499], ["Zr", 0.1544, 0.1725, 0.7214], ["Zr", 0.4394, 0.4965, 0.7242], ["Zr", 0.401, 0.1044, 0.7656], ["O", 0.6277, 0.5046, 0.8664], ["Zr", 0.7933, 0.2973, 0.4661], ["Zr", 0.719, 0.2887, 0.731], ["O", 0.8441, 0.81, 0.463], ["O", 0.1729, 0.0578, 0.5251], ["Zr", 0.1771, 0.3537, 0.808], ["Zr", 0.243, 0.8976, 0.6502], ["O", 0.5232, 0.2907, 0.2397], ["O", 0.5591, 0.4808, 0.4475], ["Zr", 0.1761, 0.1413, 0.5964], ["O", 0.425, 0.9772, 0.7985], ["O", 0.1387, 0.8026, 0.8094], ["O", 0.8365, 0.7293, 0.7808], ["O", 0.0352, 0.5234, 0.5576], ["O", 0.841, 0.0272, 0.4927], ["Zr", 0.4786, 0.2771, 0.4143], ["O", 0.6754, 0.1248, 0.4931], ["O", 0.4422, 0.0975, 0.4107], ["Zr", 0.9171, 0.1564, 0.5555], ["O", 0.652, 0.1879, 0.6494], ["Zr", 0.5449, 0.0197, 0.3792], ["O", 0.2998, 0.4283, 0.6665], ["Sr", 0.4634, 0.0867, 0.5177], ["O", 0.9475, 0.0003, 0.5823], ["Sr", 0.0375, 0.8975, 0.4107], ["Sr", 0.3949, 0.5192, 0.4166], ["O", 0.639, 0.8036, 0.5206], ["Zr", 0.8675, 0.2966, 0.3377], ["O", 0.571, 0.5303, 0.5627], ["O", 0.3212, 0.2924, 0.4146], ["Zr", 0.0801, 0.6052, 0.8132], ["Zr", 0.0242, 0.84, 0.7697], ["O", 0.8961, 0.2579, 0.4139], ["O", 0.4234, 0.2594, 0.4942], ["O", 0.2996, 0.1872, 0.6679], ["O", 0.4598, 0.8815, 0.4403], ["Zr", 0.9206, 0.9018, 0.6508], ["O", 0.5627, 0.3483, 0.348], ["O", 0.9435, 0.2975, 0.51], ["O", 0.1248, 0.7514, 0.5956], ["O", 0.0975, 0.2153, 0.5455], ["O", 0.8628, 0.7153, 0.6687], ["O", 0.7432, 0.0223, 0.5859], ["O", 0.5052, 0.9099, 0.5436], ["O", 0.2729, 0.9064, 0.5047], ["Sr", 0.4352, 0.8382, 0.7274], ["O", 0.9722, 0.5985, 0.7515], ["Zr", 0.4325, 0.698, 0.8268], ["O", 0.242, 0.2714, 0.8626], ["O", 0.2791, 0.7083, 0.7993], ["O", 0.739, 0.3886, 0.7898], ["Zr", 0.0185, 0.6051, 0.403], ["H", 0.4728, 0.9975, 0.2833], ["H", 0.4685, 0.3247, 0.2348], ["H", 0.9449, 0.1225, 0.3082], ["H", 0.7337, 0.8036, 0.2503], ["H", 0.4355, 0.2113, 0.9036], ["H", 0.5586, 0.3415, 0.9132], ["H", 0.9342, 0.6192, 0.8841], ["H", 0.1826, 0.6433, 0.9071]]}, "definitions": "The barrier for holes is the channel's valence edge less the insulator's, and that for electrons is the insulator's conduction edge less the channel's. By our own rule, the glass's valence edge passes over one filled level for every 20 anions, which in oxides usually puts it 0.2 to 0.7 eV under the highest, and with nitrogen can put it further. Its conduction edge passes over up to as many empty levels that are spread over fewer than ten atoms.", "run_times": ["r²SCAN and HSE06 on the channel in our DFT code, 2 runs (3 to 12 atoms): 17 to 235 s each on 16 vCPUs (AMD EPYC, Intel Xeon).", "melt, quench and vibrations of the glass with PET-MAD, 6 runs (99 atoms): 1,407 to 3,397 s each on 4 vCPUs (AMD EPYC).", "r²SCAN relaxation of the glass in our DFT code, 6 runs (99 atoms): 95 to 653 s each on 16 vCPUs (AMD EPYC, Intel Xeon).", "levels of the glass in our DFT code, once with HSE06 and twice with dielectric-dependent PBE0, 6 runs (99 atoms): 239 to 383 s each on 16 vCPUs (AMD EPYC, Intel Xeon).", "melt and quench of the film with PET-MAD, 16 runs (148 atoms): 1,326 to 3,164 s each on 4 vCPUs (AMD EPYC, Intel Xeon).", "relaxation of the sheet on the film with PET-MAD and D3, 16 runs (184 atoms): 489 to 826 s each on 4 vCPUs (AMD EPYC).", "r²SCAN+rVV10 relaxation of the stack in our DFT code, 16 runs (184 atoms): 128 to 544 s each on 16 vCPUs (AMD EPYC, Intel Xeon)."]}